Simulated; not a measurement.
{"formula": "Cs6Bi4O9", "space_group": "P-1", "property": "spin–orbit splittings at the band edges", "method": {"name": "r²SCAN with spin–orbit coupling", "program": "dft", "known_error": "In our tests on 11 semiconductors with no atom heavier than tellurium, r²SCAN's split-off energies were typically 5% under the measured ones (in Carrier and Wei, arXiv:cond-mat/0403409), while its gaps are usually too narrow, and its spin splittings have had only one test against measurement (Sakano et al., arXiv:1205.3005)."}, "notes": ["The bands, and so the gap, were made self-consistent with spin–orbit coupling, with no atom moved.", "The crystal has an inversion, which with time reversal keeps every level twofold, so no band's spins are split.", "Coordinates of k are in the reciprocal axes of the conventional cell."], "values": {"r²SCAN_gap_without_the_coupling_eV": 2.85, "r²SCAN_gap_with_the_coupling_eV": 2.76, "valence_top_at": "zone-boundary point k = (0.5, 0, 0)", "conduction_bottom_at": "zone-boundary point k = (0.5, −0.5, 0)", "valence_spin_splitting_meV": 0, "valence_spin_splitting_coefficient_α_eV_Å": 0, "conduction_spin_splitting_meV": 0, "conduction_spin_splitting_coefficient_α_eV_Å": 0}, "structure": {"cell": {"a": 8.192, "b": 9.98, "c": 12.359, "alpha": 104.21, "beta": 94.29, "gamma": 91.57}, "sites": [["Cs", "2i", 0.0607, 0.2626, 0.2592], ["Cs", "2i", 0.1204, 0.0509, 0.6384], ["Cs", "2i", 0.121, 0.8636, 0.0567], ["Cs", "2i", 0.3481, 0.3554, 0.5523], ["Cs", "2i", 0.3846, 0.5411, 0.1354], ["Cs", "2i", 0.4331, 0.7487, 0.7531], ["Bi", "2i", 0.1107, 0.4334, 0.8547], ["Bi", "2i", 0.1674, 0.6675, 0.4127], ["Bi", "2i", 0.3615, 0.1408, 0.9297], ["Bi", "2i", 0.3884, 0.9589, 0.3686], ["O", "2i", 0.0574, 0.431, 0.686], ["O", "2i", 0.2093, 0.7745, 0.2918], ["O", "2i", 0.2036, 0.9776, 0.8574], ["O", "2i", 0.2096, 0.0943, 0.4046], ["O", "2i", 0.2446, 0.2209, 0.0683], ["O", "2i", 0.269, 0.5992, 0.8927], ["O", "2i", 0.2875, 0.2806, 0.8284], ["O", "2i", 0.3153, 0.5088, 0.364], ["O", "2i", 0.4022, 0.8775, 0.5094]], "relaxed_in": "r²SCAN", "starting_structure": "a measured one from the Crystallography Open Database"}, "ground_state": {"method": "r²SCAN", "program": "dft", "energy_above_hull_meV_per_atom": 9, "magnetic_order": "none"}, "notes_on_the_results": {"notes": ["Without the coupling, neither edge is a threefold level that lies clear of the other bands, so no split-off energy is given.", "The remaining notes are on the crystal's structure and ground state.", "Without spin–orbit coupling, a wide gap in r²SCAN of an oxide of Bi is typically within about 10% of the measured edge of absorption."]}, "run_times": {"this_property": ["r²SCAN+SOC single point with band energies (38 atoms, 12 k-points, with a search for the band edges over many further k-points): 66 s on 16 vCPUs (AMD EPYC)."]}}